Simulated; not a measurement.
{"formula": "CaIn5", "space_group": "Cmmm", "property": "electric field gradients and quadrupole couplings", "method": {"name": "r²SCAN", "program": "dft", "known_error": "In our tests on 74 crystals, 83 quadrupole couplings of various elements lay typically 10% from the measured ones, and within 25% four times in five, though small ones can be far off."}, "notes": ["The gradients are for atoms at rest. Vzz is the tensor's principal value of largest size. A coupling is the size of eQVzz/h, for the isotope's tabulated quadrupole moment Q (Stone, IAEA, INDC(NDS)-0833, 2021). A site's number counts its element's sites in the structure's order.", "Spin–orbit coupling is left out, which can move the gradients at and beside In. In our tests it moved some heavy elements' by next to nothing, and Bi's in Bi₂Se₃ by over half."], "caution": "Some of these results are doubtful; see the notes after them.", "values": {"sites": {"Ca": {"Vzz_1e21_V_per_m2": 0.23, "asymmetry": 0.96, "isotope": "43Ca", "quadrupole_coupling_size_MHz": 0.224, "highest_NQR_line_MHz": 0.043}, "In1": {"Vzz_1e21_V_per_m2": 9.51, "asymmetry": 0.24, "Vzz_axis": "along b", "isotope": "115In", "quadrupole_coupling_size_MHz": 178, "highest_NQR_line_MHz": 29.5}, "In2": {"Vzz_1e21_V_per_m2": 2.64, "asymmetry": 0.67, "Vzz_axis": "along c", "isotope": "115In", "quadrupole_coupling_size_MHz": 49.2, "highest_NQR_line_MHz": 7.9}, "In3": {"Vzz_1e21_V_per_m2": -5.02, "asymmetry": 0.67, "Vzz_axis": "along b", "isotope": "115In", "quadrupole_coupling_size_MHz": 93.7, "highest_NQR_line_MHz": 15.0}}}, "structure": {"cell": {"a": 4.78, "b": 13.731, "c": 4.766}, "sites": [["Ca", "2a", 0, 0, 0], ["In", "2c", 0.5, 0, 0.5], ["In", "4i", 0, 0.3269, 0], ["In", "4j", 0, 0.1704, 0.5]], "relaxed_in": "r²SCAN", "starting_structure": "a calculated one from the Alexandria database"}, "ground_state": {"method": "r²SCAN", "program": "dft", "energy_above_hull_meV_per_atom": 37, "magnetic_order": "none"}, "notes_on_the_results": {"notes": ["At In2, a coarser mesh of k-points changes the gradient by 5%.", "By Löwdin's projections, In1's p orbital along the axis of Vzz holds 0.52 electrons, and the two across it 0.70 each on average; In2's p orbital along the axis of Vzz holds 0.58 electrons, and the two across it 0.64 each on average; In3's p orbital along the axis of Vzz holds 0.68 electrons, and the two across it 0.60 each on average. These counts move charge from anions to cations, so they compare only between sites with like neighbours, and to about 0.03 electron. In our tests an imbalance of under 0.2 electron followed the gradient poorly.", "At Ca, a coarser mesh of k-points may change the gradient by up to a quarter, or by 0.04 × 10²¹ V/m² where it is small.", "Where the asymmetry is near 1, Vzz's sign and axis say little."]}, "run_times": {"this_property": ["r²SCAN single point with electric field gradients (6 atoms, 2,592 k-points): 15 s on 16 vCPUs (AMD EPYC).", "r²SCAN single point with electric field gradients (6 atoms, 1,200 k-points): 24 s on 4 vCPUs (AMD EPYC).", "r²SCAN single point (6 atoms, 576 k-points): 18 s on 4 vCPUs (AMD EPYC).", "Together these used 6.8 vCPU-minutes."]}}